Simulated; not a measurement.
{"formula": "LaZnSbO", "space_group": "P4/nmm", "property": "orbital make-up of the electronic states", "method": {"name": "r²SCAN, with Löwdin's projections of the states", "program": "our DFT code", "known_error": "In our tests on 61 crystals, our DFT code and VASP agreed within 0.05 eV on a centre and 1 point on a share nine times in ten, but another choice of orbitals often changes a share by 10 to 60% of itself, and typically moves a centre by 0.1 eV, or by 0.3 for an early metal's d and 0.7 for a metal's p."}, "notes": ["Our DFT code projects the states on free atoms' orbitals, made orthogonal by Löwdin's method, and our own script averages over energy, so counts and shares are approximate.", "A shell's centre is the mean energy of the middle 80% of its filled states, over all its element's atoms, and its marks are the means around their 10% and 90% points. Its count includes its share of the bonds, so a formally empty shell has one too.", "What a shell has below the lowest energy that is counted, as in the 2s bands of N, O and F, is left out, so its count can be short.", "In our tests against measurement (in arXiv:1505.05245 and arXiv:2007.11150), r²SCAN put the d states of Zn and Cd 1.6 to 3.2 eV too high.", "Energies are from the valence-band top, and states are counted down to −12 eV, or −17 for Zn 3d and Sb 5s. A shell may have gaps between its marks, so its centre is a mean and needn't be a level. Weight in a distant band can pull a mark far out, and the centre too.", "The shares of the highest filled and the lowest empty state are means over any states that are degenerate with them. Those within 0.3 eV can differ, since a flatter band nearby can outweigh that state.", "The d shell of La is wide enough to take in part of the neighbours' states, so its weight in the filled states can be too high.", "The f shell of La is empty in the free atom, so its count is mixed in from other states, and its weight in the filled states depends much on the projection.", "r²SCAN puts the empty f levels of La too low, so their share of the lowest empty states can be too high.", "These states are calculated without spin–orbit coupling, which would split Sb 5p, and could mix or swap the make-up of the band edges.", "The remaining notes are on the crystal's structure and ground state.", "With spin–orbit coupling a gap in r²SCAN is usually too narrow, so it needn't be nearer the real one than the gap without."], "caution": "Some of these results are doubtful; see the notes after them.", "structure": {"origin_choice": 2, "cell": {"a": 4.227, "c": 9.605}, "sites": [["La", "2c", 0.25, 0.25, 0.3797], ["Zn", "2a", 0.75, 0.25, 0], ["Sb", "2c", 0.25, 0.25, 0.8226], ["O", "2b", 0.75, 0.25, 0.5]], "relaxed_in": "r²SCAN", "starting_structure": "a calculated one from the Materials Project"}, "values": {"filled_shells": {"La 5d": {"electrons_per_atom": 1.4, "centre_eV": -4.42, "lower_mark_eV": -6.7, "upper_mark_eV": -1.9}, "La 4f": {"electrons_per_atom": 0.2, "centre_eV": -3.47, "lower_mark_eV": -4.8, "upper_mark_eV": -1.2}, "Zn 3d": {"electrons_per_atom": 10.0, "centre_eV": -7.79, "lower_mark_eV": -8.0, "upper_mark_eV": -7.5}, "Sb 5s": {"electrons_per_atom": 1.7, "centre_eV": -9.54, "lower_mark_eV": -10.8, "upper_mark_eV": -5.2}, "Sb 5p": {"electrons_per_atom": 4.4, "centre_eV": -2.7, "lower_mark_eV": -5.6, "upper_mark_eV": -0.9}, "O 2p": {"electrons_per_atom": 4.7, "centre_eV": -4.34, "lower_mark_eV": -5.0, "upper_mark_eV": -3.4}}, "shares_within_0.3_eV_of_the_valence_band_top_percent": {"Sb 5p": 81, "La 5d": 7, "La 4f": 3, "O 2p": 3, "Zn 3d": 3, "the rest": 3}, "shares_within_0.3_eV_of_the_conduction_band_bottom_percent": {"La 5d": 8, "La 4f": 5, "Sb 5p": 3, "Zn 3d": 1, "O 2p": 1, "the rest": 83}, "shares_of_the_highest_filled_state_percent": {"Sb 5p": 82, "La 5d": 7, "O 2p": 5, "Zn 3d": 3, "La 4f": 2, "the rest": 2}, "shares_of_the_lowest_empty_state_percent": {"La 5d": 10, "La 4f": 5, "Zn 3d": 1, "the rest": 85}}, "ground_state": {"method": "r²SCAN", "program": "our DFT code", "energy_above_hull_meV_per_atom": 0, "magnetic_order": "none"}, "notes_on_the_results": {"notes": ["The rest of the states lies in shells that aren't named, such as most elements' outer s, or in no orbital, as between the atoms. At the conduction-band bottom it is so large that the named shells are a poor description. Most metals' empty p shells aren't projected on, so their neighbours' counts and shares take in part of that weight.", "The remaining notes are on the crystal's structure and ground state.", "In r²SCAN, a gap as narrow as this crystal's is often half the real one, or less."]}, "run_times": {"this_property": ["Our DFT code, r²SCAN single point with density of states (8 atoms, 147 k-points, 1,014-point k-mesh for the density of states): 5 s on 16 vCPUs (AMD EPYC)."]}}